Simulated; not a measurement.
{"formula": "Y2Pt2In", "space_group": "Cmmm", "property": "optical response and colour of a metal", "method": {"name": "r²SCAN", "program": "dft", "known_error": "In our tests on 21 metals, its reflectance near 633 nm missed the measured one by 4 percentage points in the median, but by 19 to 28 in copper, TiN and AuAl₂, and in an earlier test by 38 in VN."}, "notes": ["The spectrum is that of independent particles, without local fields or spin–orbit coupling. The free electrons' damping isn't calculated, but taken as 0.1 eV. The transitions between bands are smeared by 0.1 eV, and their lifetimes, which would smooth peaks and dips, are left out.", "A reflectance is a flat surface's at normal incidence, and the colour is that of its mirror reflection in daylight. They and ε are means over polarisations. The film is free-standing and has that mean ε, and the sunlight is AM1.5G. The sphere is far smaller than the wavelength, and a value for a range is a mean over photon energy.", "The lowest plasmon is taken as the first energy at which ε₁ rises through zero with an ε₂ under 2, or under 5 if that zero is sharp. The strongest peak of energy loss can lie far higher. Over 8 eV ε₁ often grazes zero, so the plasmon can be many eV wide, and another zero could have counted. Its energy hasn't been tested against measurement."], "caution": "The crystal's structure or ground state is in some doubt; see the notes after the results.", "structure": {"cell": {"a": 4.184, "b": 14.761, "c": 3.685}, "sites": [["Y", "4i", 0, 0.1379, 0], ["Pt", "4j", 0, 0.3133, 0.5], ["In", "2c", 0.5, 0, 0.5]], "relaxed_in": "r²SCAN", "starting_structure": "a calculated one from the Alexandria database"}, "values": {"unscreened_plasma_energy_of_free_electrons_eV": 4.32, "least_unscreened_plasma_energy_over_polarisations_eV": 3.26, "polarisation_of_plasmon_and_onset": "along a", "lowest_plasmon_eV": 12.54, "interband_onset_eV": null, "reflectance_percent": {"450 nm": 44, "550 nm": 50, "633 nm": 52, "650 nm": 52}, "permittivity_at_633_nm": {"ε1": -1.7, "ε2": 15}, "interband_ε2": {"0.5 eV": 56, "0.75 eV": 35, "1 eV": 28, "1.25 eV": 24, "1.5 eV": 19, "2 eV": 14, "3 eV": 10, "5 eV": 8.4}, "plasmonic_quality_−ε1/ε2_at_633_nm": 0.11, "colour_CIELAB": {"L*": 76, "a*": 2, "b*": 6, "C*": 6}, "sunlight_absorbed_by_an_opaque_piece_percent": 43, "daylight_through_a_10_nm_film_percent": 31, "width_of_hyperbolic_range_eV": 0.0, "absorption_of_a_small_sphere_in_water_um2_per_um3": {"400 to 700 nm": 19, "700 to 1350 nm": 6.5}, "mean_interband_ε2_from_800_to_2500_nm": 30}, "ground_state": {"method": "r²SCAN", "program": "dft", "energy_above_hull_meV_per_atom": 62, "magnetic_order": "none"}, "notes_on_the_results": {"notes": ["The free electrons' plasma energy is 4.32 eV (5.1 along a, 3.3 along b and 4.4 along c). The plasmon is given for light polarised along a, where the crystal conducts best. That polarisation's ε₁ first rises through zero at 2.43 eV, but with an ε₂ of 8.3 that is too damped to count as a plasmon. The lowest zero that is sharp, or has little loss, is the plasmon at 12.54 eV.", "For light polarised along a, the ε₂ of the transitions between bands is already over 1 at 0.3 eV, the lowest energy that is looked at, so no onset is given. A clear window, in which it stays under 1 just above the plasmon, is looked for only where the plasmon lies under 5 eV.", "At 633 nm, by axis, ε is −6.1 + 15i along a, −1.7 + 16i along b and 2.7 + 15i along c. Depending on the polarisation, it reflects 59% along a, 52% along b and 46% along c, a contrast of 13 points.", "The absorption of a small sphere of it in water has no strong, clear peak between 0.5 and 5 eV, but rises to 60 μm² per μm³ by 5 eV. The sphere's plasmon needs ε₁ near −3.5 and a small ε₂.", "From 2.36 eV to 3.70 eV, ε₁ is negative for one polarisation and positive for another, and that is the widest of several such stretches. But to count as hyperbolic it has to be larger in size than ε₂ in both, and no such range is 0.05 eV wide. Within that stretch it comes nearest at 2.89 eV, where ε is 2.9 + 9.9i along a, 4.1 + 10i along b and −4.4 + 11i along c.", "The remaining notes are on the crystal's structure and ground state.", "Another structure of this formula, one built by analogy with a form of Ce₂Pt₂In, in space group P4/mbm, lies 32 meV per atom below the crystal."]}, "run_times": {"this_property": ["r²SCAN single point with independent-particle optics (5 atoms, 576 k-points, 288-point k-mesh for the optics, 90 bands, k·p interpolation between the k-points): 69 s on 4 vCPUs (Intel Xeon)."]}}